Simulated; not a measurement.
{"formula": "CaAuAl", "space_group": "P-62m", "property": "Mössbauer parameters", "of": {"nucleus": "197Au"}, "method": {"name": "r²SCAN", "program": "dft", "known_error": "Those of linear gold(I) were 11 to 38% too small, and those of square-planar gold(III) up to 1.9 mm/s off, most of all where the measured one is near zero."}, "notes": ["Spin–orbit coupling is left out, which can move the gradients at and beside Au. In our tests it moved some heavy elements' by next to nothing, and Bi's in Bi₂Se₃ by over half.", "The line was fitted to shifts from −1.47 to +2.45 mm/s, so one outside that range may be further off."], "caution": "The crystal's structure or ground state is in some doubt; see the notes after the results.", "values": {"sites": {"Au1": {"isomer_shift_mm_per_s": null, "quadrupole_splitting_mm_per_s": -2.55, "Vzz_1e21_V_per_m2": -24.0, "asymmetry": 0, "Vzz_axis": "along c"}, "Au2": {"isomer_shift_mm_per_s": null, "quadrupole_splitting_mm_per_s": 3.56, "Vzz_1e21_V_per_m2": 33.5, "asymmetry": 0, "Vzz_axis": "along c"}}}, "structure": {"cell": {"a": 7.189, "c": 4.279}, "sites": [["Ca", "3f", 0.4169, 0, 0], ["Au", "1a", 0, 0, 0], ["Au", "2d", "1/3", "2/3", 0.5], ["Al", "3g", 0.7666, 0, 0.5]], "relaxed_in": "r²SCAN", "starting_structure": "a calculated one from the Open Quantum Materials Database"}, "ground_state": {"method": "r²SCAN", "program": "dft", "energy_above_hull_meV_per_atom": 53, "magnetic_order": "none"}, "notes_on_the_results": {"notes": ["The parameters are for atoms at rest. Velocities are for the γ ray of 77.3 keV. The splitting has the sign of eQVzz, for the ground level's tabulated quadrupole moment Q of +547 mb (Stone, IAEA, INDC(NDS)-0833, 2021). A site's number counts its element's sites in the structure's order.", "At Au1 the isomer shift comes out as +5.00 mm/s.", "At Au2 the isomer shift comes out as +6.16 mm/s.", "By Löwdin's projections in the DFT code, Au1's d orbitals hold 9.54 electrons, and dxy + dx²−y² − (dxz + dyz)/2 − dz² is +0.07, with z along the axis of Vzz; Au2's d orbitals hold 9.63 electrons, and dxy + dx²−y² − (dxz + dyz)/2 − dz² is 0.00, with z along the axis of Vzz. These counts move charge from anions to cations, so they compare only between sites with like neighbours, and to about 0.03 electron. A positive imbalance makes Vzz more positive, but uneven p orbitals, which aren't counted, often outweigh it.", "The isomer shift is against a source in Pt, from the density at the nucleus by a straight line that is fitted to the measured shifts of 12 sites. It misses those by nearly a fifth of their range, so the shift isn't given as a value.", "The remaining notes are on the crystal's structure and ground state.", "The crystal lies 53 meV per atom above another structure of this formula, one from the Materials Project in space group Pnma."]}, "run_times": {"this_property": ["r²SCAN single point with electric field gradients (9 atoms, 2,736 k-points): 72 s on 4 vCPUs (Intel Xeon).", "r²SCAN single point with electric field gradients on a coarser k-mesh as a check (9 atoms, 1,215 k-points): 28 s on 4 vCPUs (Intel Xeon).", "r²SCAN single point (9 atoms, 588 k-points): 29 s on 4 vCPUs (Intel Xeon).", "Together these used 8.6 vCPU-minutes."]}}